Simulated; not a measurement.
{"formula": "Li2AuVO2", "space_group": "P-3m1", "property": "magnetic ground state among collinear orders", "method": {"name": "r²SCAN", "program": "dft", "known_error": "On oxides and halides that come out as metals without a U in our tests, it told rightly whether a magnet has a net moment or is an antiferromagnet in 25 of 44, and gave moments to 32 of 38 that have no magnetic order. Its competing phases and elements may have used any of our builds. Put on one zero, their energies agreed within 0.13 meV per atom in nine of ten, but about one magnetic run in fifty ended in another state."}, "notes": ["The moments are spins alone, and a site's is that within a sphere whose radius is about 0.4 of its atom's shortest bond.", "The values with spin–orbit coupling rest on a further run, with no atom moved and the spins started along c. All the others leave it out.", "Plain r²SCAN's moments in the antiferromagnetic metals that we tested were about right where the measured ones are large, but 1 to 2 μB too high where those are about 2 μB or less. Plain r²SCAN also gives moments, small or large, to many metals that have no magnetic order.", "Without a U, r²SCAN can turn an insulating oxide or halide with moments into a metal."], "caution": "Some of these results are doubtful; see the notes after them.", "values": {"magnetic_order": "antiferromagnetic", "kind_of_order_is_decided_in_this_method": true, "net_moment_μB_per_formula_unit": 0.0, "site_moments_μB": {"V": [1.5, -1.5]}, "with_spin_orbit": {"sizes_of_spin_moments_μB": {"V": 1.5}}, "without_it_on_the_same_k_points": {"sizes_of_spin_moments_μB": {"V": 1.5}}, "list_of_orders": [{"order": "the ground state's order (spins opposed in 2/3 of the V–V pairs at 2.90 Å, 2/3 at 5.03 Å, 2/3 at 5.11 Å and 1/3 at 13.57 Å)", "energy_meV_per_magnetic_atom": -89}, {"order": "spins opposed in 2/3 of the V–V pairs at 2.90 Å, 2/3 at 5.03 Å, 2/3 at 5.11 Å and 2/3 at 13.57 Å", "energy_meV_per_magnetic_atom": -89}, {"order": "spins opposed in 2/3 of the V–V pairs at 2.90 Å, 2/3 at 5.03 Å, 1/3 at 5.11 Å and 1/3 at 13.57 Å", "energy_meV_per_magnetic_atom": -88}, {"order": "spins opposed in 2/3 of the V–V pairs at 2.90 Å, 2/3 at 5.03 Å, 1/3 at 5.11 Å and 2/3 at 13.57 Å", "energy_meV_per_magnetic_atom": -88}, {"order": "parallel spins", "energy_meV_per_magnetic_atom": 0}]}, "structure": {"cell": {"a": 2.881, "c": 18.426}, "sites": [["Li", "1a", 0, 0, 0], ["Li", "1b", 0, 0, 0.5], ["Li", "2d", "1/3", "2/3", 0.245], ["Au", "2d", "1/3", "2/3", 0.8844], ["V", "2d", "1/3", "2/3", 0.6318], ["O", "2c", 0, 0, 0.3026], ["O", "2d", "1/3", "2/3", 0.4297]], "relaxed_in": "r²SCAN", "starting_structure": "a calculated one, made by putting other elements into a structure from the Materials Project or the Crystallography Open Database and relaxing it with the learned potential PET-OMat"}, "ground_state": {"method": "r²SCAN", "program": "dft", "energy_above_hull_meV_per_atom": 60}, "notes_on_the_results": {"notes": ["By their coarse meshes of k-points, the list's energies can be several meV off.", "Spins are opposed in 2/3 of the V–V pairs at 2.88 Å. The spins form (011) layers 1.0 to 1.5 Å apart, two up and two down.", "This is the lowest state found from 12 collinear starts. The list's distances and energies, per V, are from rougher runs with fewer k-points, on the structure relaxed from parallel spins. With the two compared states relaxed and with the full k-points, this state lies 115 meV per V below parallel spins. The list leaves out further states, from −62 up.", "In its magnetic order, a distortion strains the crystal by up to 0.8% and shifts atoms by up to 0.06 Å, which is averaged out in the structure that is given. Before that averaging, V has 6 O at 1.99 to 2.09 Å."]}}